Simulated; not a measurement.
{"formula": "Rb2PuSnSe4", "space_group": "P2/m", "property": "Bader charges", "method": {"name": "r²SCAN+rVV10, with Bader's analysis of the density", "program": "our DFT code", "known_error": "In our tests on over 100 crystals, our DFT code's and VASP's mean charges of an element differed by 0.01 e in the median, and by about 0.3 e at most, in perchlorates, where our DFT code's match a calculation with all the electrons."}, "notes": ["Sites are numbered by element in the order of the structure's list, and are given only where an element's atoms differ by 0.05 e or more.", "A Bader charge is not an oxidation state: in a salt it's usually smaller, and in an alloy it also counts how the atoms share the space.", "Our own script averages the atoms' charges, and gives any maximum of the density on a bond between two like atoms of a non-metal or metalloid to those atoms.", "The values leave out spin–orbit coupling.", "The remaining notes are on the crystal's structure and ground state.", "A partly filled 5f shell has several states in r²SCAN, and a calculation can end in one that is up to 0.1 eV per atom above the lowest, with another gap and another ranking of the magnetic orders.", "r²SCAN puts the filled 5f levels of plutonium too high and the empty ones too low, so the real gap may be much wider than r²SCAN's.", "The ground state's two gaps alone don't show whether spin–orbit coupling has inverted the bands.", "r²SCAN+rVV10 can choose the wrong magnetic order, or give one to a crystal that really has none."], "caution": "The crystal's structure or ground state is in some doubt; see the notes after the results.", "structure": {"cell": {"a": 7.482, "b": 4.283, "c": 8.154, "beta": 107.27}, "sites": [["Rb", "1a", 0, 0, 0], ["Rb", "1e", 0.5, 0.5, 0], ["Pu", "1f", 0, 0.5, 0.5], ["Sn", "1g", 0.5, 0, 0.5], ["Se", "2m", 0.2256, 0, 0.696], ["Se", "2n", 0.2558, 0.5, 0.3039]], "relaxed_in": "r²SCAN+rVV10", "starting_structure": "a calculated one from the Alexandria database"}, "values": {"mean_charges_e": {"Rb": 0.78, "Pu": 1.8, "Sn": 1.02, "Se": -1.1}, "charges_of_unlike_sites_e": {"Se1": -1.14, "Se2": -1.06}, "mean_basin_volumes_Å3": {"Rb": 28.7, "Pu": 21.0, "Sn": 23.1, "Se": 37.0}}, "ground_state": {"method": "r²SCAN+rVV10", "program": "our DFT code", "energy_above_hull_meV_per_atom": 45, "magnetic_order": "antiferromagnetic"}, "notes_on_the_results": {"notes": ["The remaining notes are on the crystal's structure and ground state.", "The ground state's moments on plutonium are the spins alone, without the orbital moments that spin–orbit coupling brings. The real moments on plutonium, and their order, may be quite different, or they may vanish."]}, "run_times": {"this_property": ["Our DFT code, r²SCAN+rVV10 single point with Bader charges (16 atoms, 96 k-points, spin-polarised): 1.7 min on 16 vCPUs (Intel Xeon)."]}}